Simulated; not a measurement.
{"formula": "Zr4MnRu3", "space_group": "P4/mmm", "property": "magnetocrystalline anisotropy and orbital moments", "method": {"name": "r²SCAN with spin–orbit coupling, in the projected form, by second variation, summed by tetrahedra", "program": "dft", "known_error": "On 20 ferromagnetic metals in our tests, given their measured structures and orders, it had the measured easy direction for 16 and the anisotropy constant within a factor of two for 10, but another order can reverse its sign. r²SCAN has no unique form for spins that can tilt. On 60 random magnets with small cells, in the DFT code but with smearing, older PAW data and coarser k-meshes, the spin–orbit part in its multicollinear form, which we trust less, differed from the projected form's by a median of 21%, and had the other sign for 6. In the projected form, second variation came within 10% of self-consistent runs for 56 of the 58 of those that had both."}, "notes": ["The anisotropy is for 0 K, and includes the dipolar energy. We haven't tested the orbital moments against measurements.", "An element's sites are numbered as they come in the structure.", "The remaining notes are on the crystal's structure and ground state.", "r²SCAN can give a metal moments that are too large, or that the real one lacks, and can choose the wrong order."], "structure": {"cell": {"a": 3.246, "c": 13.353}, "sites": [["Zr", "2g", 0, 0, 0.1319], ["Zr", "2g", 0, 0, 0.377], ["Mn", "1c", 0.5, 0.5, 0], ["Ru", "1d", 0.5, 0.5, 0.5], ["Ru", "2h", 0.5, 0.5, 0.2558]], "relaxed_in": "r²SCAN", "starting_structure": "a calculated one from the Alexandria database"}, "values": {"anisotropy_constant_MJ_per_m3": -0.19, "anisotropy_energy_meV_per_magnetic_atom": -0.16, "easy_plane_at_right_angles_to": "c", "direction_is_clear_of_the_k_point_error": true, "spin_magnetisation_T": 0.16, "orbital_moments_μB": {"spins along c": {"Zr1": -0.014, "Mn": 0.001, "Ru1": 0.001, "Ru2": 0.0}, "spins along a": {"Zr1": -0.015, "Mn": 0.003, "Ru1": 0.002, "Ru2": 0.005}}}, "ground_state": {"method": "r²SCAN", "program": "dft", "energy_above_hull_meV_per_atom": 38, "magnetic_order": "ferromagnetic"}, "notes_on_the_results": {"notes": ["Spin–orbit coupling is added to the collinear state by second variation. In r²SCAN the spin moments within atomic spheres are Zr1 −0.37, Mn 3.34, Ru1 0.06 μB. The magnetic atoms are taken to be those of Mn.", "The spins lie in the plane at right angles to c. Along c they cost 0.163 meV per magnetic atom more, so K = −0.186 MJ/m³, to within about 0.016 from the k-points and how they are summed.", "In meV per magnetic atom, the energy along a less that along c is made of −0.068 from spin–orbit coupling in second variation with smearing, −0.029 from removing the smearing and −0.067 from the dipolar fields between the atoms (without a sample's shape). Half the change in each element's spin–orbit energy is Zr −0.042, Mn +0.038, Ru −0.065. That splits what two elements cause together equally between them, and would add up to the first part if second order were exact.", "Orbital moments are means over a site's atoms, projected on orthogonalised (Löwdin) atomic orbitals, in second variation, and positive where parallel to the atom's spin.", "The anisotropy field 2|K|/M would be 2.84 T, but no field, magnetic hardness or energy product is given as a value where μ₀M is under 0.2 T.", "The dipolar part is summed over the spin density of the run without spin–orbit coupling. It leaves out each atom's field on itself, taking an atom to be all the points that lie nearest to it. With touching spheres as the atoms, it would be −0.064 meV per magnetic atom, in place of −0.067.", "In its projected form, r²SCAN sees the spin density only along the direction that is being tested, so a tilt of the spins away from that direction has no exchange field.", "The finest k-mesh has 2,304 points. The directions' energies are summed on it by tetrahedra, which have no smearing but converge more slowly with the k-mesh. The density, the spin and orbital moments and the elements' shares have a Gaussian smearing of 0.1 eV. The PAW data and the cutoff, of 528 eV, are the defaults of the DFT code."]}, "run_times": {"this_property": ["r²SCAN single point (8 atoms, 288 k-points, spin-polarised): 45 s on 4 vCPUs (Intel Xeon).", "NumPy and SciPy, dipolar sum over the spin density: 8 s on 4 vCPUs (Intel Xeon).", "r²SCAN single point with force-theorem magnetic anisotropy, continued from the converged state (8 atoms, 288 k-points, 2,304-point k-mesh for the non-self-consistent bands, spin-polarised): 5.1 min on 4 vCPUs (Intel Xeon).", "Together these used 24 vCPU-minutes."]}}